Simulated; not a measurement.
{"formula": "Cr3SCl7", "space_group": "P3m1", "property": "effective masses", "method": {"name": "r²SCAN+U+rVV10 without spin–orbit coupling or phonons, as the bare bands' conductivity masses, averaged over each edge's carriers at 300 K", "program": "The DFT code and BoltzTraP2 26.3.1"}, "notes": ["A carrier's mass is the harmonic mean over directions.", "The distance to the next band is the least at one k-point, among the states within 0.1 eV of the edge.", "A density-of-states mass is that of one band with both spins which would hold as many carriers.", "The moments are held in their order, which a real crystal may have lost at 300 K. Another order, even of nearly the same energy, can halve or double a heavy mass.", "These masses can depend strongly on the U, and with the same U two codes differed by a quarter in one of our tests. Real carriers in such a crystal may hop as small polarons, which are left out.", "The remaining notes are on the crystal's structure and ground state.", "In our tests on five chlorides and bromides, the gap in r²SCAN with a U was up to 1.5 eV too narrow.", "r²SCAN+U+rVV10 can choose the wrong magnetic order, or give one to a crystal that really has none."], "caution": "Some of these results are doubtful; see the notes after them.", "structure": {"cell": {"a": 6.896, "c": 5.729}, "sites": [["Cr", "3d", 0.1633, 0.8367, 0], ["S", "1a", 0, 0, 0.2257], ["Cl", "1b", "1/3", "2/3", 0.7543], ["Cl", "3d", 0.4943, 0.5057, 0.2252], ["Cl", "3d", 0.839, 0.161, 0.7657]], "relaxed_in": "r²SCAN+U+rVV10 (U = 1 eV on Cr)", "starting_structure": "a calculated one, made by putting other elements into a structure from the Materials Project or the Crystallography Open Database and relaxing it with the learned potential PET-OMat"}, "values": {"electron_mass_mₑ": 1.8, "electron_masses_by_direction_mₑ": {"in the ab plane": 1.2, "along c": 9.9}, "electron_density_of_states_mass_mₑ": 3.6, "effective_density_of_conduction_states_at_300_K_per_cm3": 1.7e+20, "conduction_bottom_at": "L", "distance_to_the_next_conduction_band_of_its_spin_eV": 0.0, "distance_to_the_conduction_bottom_of_the_other_spin_eV": 0.85, "hole_mass_mₑ": 8.8, "hole_masses_by_direction_mₑ": {"in the ab plane": 6.9, "along c": 20}, "hole_density_of_states_mass_mₑ": 5.1, "effective_density_of_valence_states_at_300_K_per_cm3": 2.9e+20, "valence_top_at": "K", "distance_to_the_next_valence_band_of_its_spin_eV": 0.22, "distance_to_the_valence_top_of_the_other_spin_eV": 0.46}, "ground_state": {"method": "r²SCAN+U+rVV10", "program": "dft", "energy_above_hull_meV_per_atom": 14, "magnetic_order": "ferromagnetic"}, "notes_on_the_results": {"on_the_method": {"known_error": "We have no test on magnets or on bands as narrow as its holes', whose masses depend strongly on the functional and the U, and whose real carriers often hop as small polarons."}}, "run_times": {"this_property": ["r²SCAN+U+rVV10 single point with band energies, 5 runs (11 atoms, 288 k-points, spin-polarised): from 10 s (bands at 37 k-points) to 87 s (bands at 320 k-points) on 16 vCPUs, summing to 4.0 min.", "BoltzTraP2, band interpolation and Boltzmann transport (11 atoms, 9 bands, 466 irreducible k-points): 7 s on 4 vCPUs (AMD EPYC).", "Together these used 64 vCPU-minutes."]}}